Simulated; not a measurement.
{"formula": "Zr2Fe3Ga4", "space_group": "Fmmm", "property": "electric field gradients and quadrupole couplings", "method": {"name": "r²SCAN", "program": "dft", "known_error": "In our tests on 74 crystals, none a known magnet or with a U, 83 quadrupole couplings lay typically 10% from the measured ones, but small ones can be far off, and in four salts with nearly degenerate d orbitals Fe's Mössbauer splittings were mostly 1.6 to 3 times too large."}, "notes": ["The gradients are for atoms at rest. Vzz is the tensor's principal value of largest size. A coupling is the size of eQVzz/h, for the isotope's tabulated quadrupole moment Q (Stone, IAEA, INDC(NDS)-0833, 2021). A site's number counts its element's sites in the structure's order.", "The gradients are those of the magnetic state, whose order, uneven filling of the orbitals or slight distortion can give a site a gradient or an asymmetry that the structure's symmetry forbids. Where it makes a site's atoms differ, the largest is given. An NQR line leaves out the hyperfine field of that order, which would split it.", "The remaining notes are on the crystal's structure and ground state.", "r²SCAN puts the magnetic metals Cr, Fe and Co too low in energy beside many of their compounds, so one that has been made can seem unstable, most of all where that element is among its competing phases.", "r²SCAN can give a metal moments that are too large, or that the real one lacks, and can choose the wrong order."], "caution": "Some of these results are doubtful; see the notes after them.", "structure": {"cell": {"a": 5.058, "b": 8.726, "c": 12.464}, "sites": [["Zr", "8i", 0, 0, 0.3736], ["Fe", "4a", 0, 0, 0], ["Fe", "8e", 0.25, 0.25, 0], ["Ga", "16m", 0, 0.1649, 0.1683]], "relaxed_in": "r²SCAN", "starting_structure": "a calculated one from the Alexandria database"}, "values": {"sites": {"Zr": {"Vzz_1e21_V_per_m2": -2.24, "asymmetry": 0.02, "isotope": "91Zr", "quadrupole_coupling_size_MHz": 9.51, "highest_NQR_line_MHz": 2.85}, "Fe1": {"Vzz_1e21_V_per_m2": 6.1, "asymmetry": 0.56}, "Fe2": {"Vzz_1e21_V_per_m2": -3.46, "asymmetry": 0.87}, "Ga": {"Vzz_1e21_V_per_m2": -6.99, "asymmetry": 0.63, "Vzz_axis": "at 42° to its shortest bond (to Ga)", "isotope": "69Ga", "quadrupole_coupling_size_MHz": 28.9, "highest_NQR_line_MHz": 15.4}}}, "ground_state": {"method": "r²SCAN", "program": "dft", "energy_above_hull_meV_per_atom": 64, "magnetic_order": "ferromagnetic"}, "notes_on_the_results": {"notes": ["By Löwdin's projections, Ga's p orbital along the axis of Vzz holds 0.91 electrons, and the two across it 0.75 each on average. These counts move charge from anions to cations, so they compare only between sites with like neighbours, and to about 0.03 electron. In our tests an imbalance of under 0.2 electron followed the gradient poorly.", "At Zr, Fe1 and Fe2, a coarser mesh of k-points may change the gradient by up to a quarter, or by 0.04 × 10²¹ V/m² where it is small.", "Where the asymmetry is near 1, Vzz's sign and axis say little."]}, "run_times": {"this_property": ["r²SCAN single point with electric field gradients, 2 runs (9 atoms, spin-polarised): 48 s (1,536 k-points) and 83 s (3,072 k-points) on 16 vCPUs (AMD EPYC).", "r²SCAN single point (9 atoms, 672 k-points, spin-polarised): 25 s on 16 vCPUs (AMD EPYC).", "Together these used 42 vCPU-minutes."]}}